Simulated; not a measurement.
{"formula": "Ba0.625Sr0.375Cu2O2", "space_group": "I4_1/amd", "property": "random alloy", "of": {"alloy": "Ba1-xSrxCu2O2", "x": 0.375}, "method": {"name": "r²SCAN on a special quasirandom cell of 120 atoms, at 0 K and without the entropy of mixing; the gap is HSE06's without spin–orbit coupling, self-consistent on one k-point, plus what a dense mesh adds in the end members, and with degenerate band edges averaged", "program": "The DFT code, and icet 4.0 for the arrangement", "known_error": "In our tests on 80 compounds of Cu or Ag, HSE06 missed the measured gap by 0.35 eV on average, and was usually too narrow."}, "notes": ["The gap with spin–orbit coupling is HSE06's, less the 0.03 eV that the coupling takes from the end members' gaps in r²SCAN, in proportion.", "The distances are means over each shared site's 6 nearest atoms.", "The formation energy is relative to bcc Ba, fcc Sr (ferromagnetic in r²SCAN, unlike the real metal; the moments lower that metal by about 8 meV per Sr atom), fcc Cu and O₂ molecules.", "r²SCAN binds monovalent Cu in oxides too weakly against divalent Cu and the metal, by about 0.1 eV for each Cu atom in our test against measurement. So it makes Cu₂O unstable against CuO and Cu, though the real one is stable."], "caution": "Some of these results are doubtful; see the notes after them.", "structure": {"origin_choice": 2, "cell": {"a": 5.635, "c": 9.919}, "sites": [[{"Ba": 0.625, "Sr": 0.375}, "4a", 0, 0.75, 0.125], ["Cu", "8d", 0, 0, 0.5], ["O", "8e", 0, 0.25, 0.133]], "relaxed_in": "r²SCAN", "starting_structure": "one between the relaxed BaCu2O2 and SrCu2O2, both begun in the structure of BaCu2O2, which is a measured one from the Crystallography Open Database"}, "values": {"band_gap_eV": 2.78, "band_gap_with_spin_orbit_eV": 2.75, "gap_type": null, "bowing_at_this_x_eV": null, "end_members_gaps_in_this_structure_eV": {"BaCu2O2": 2.58, "SrCu2O2": 3.19}, "mixing_energy_meV_per_atom": 2.0, "interaction_parameter_eV_per_shared_site": 0.042, "formation_energy_eV_per_atom": -1.504, "density_g_per_cm3": 5.86, "volume_Å3_per_atom": 15.75, "volume_above_vegards_law_percent": 0.0, "mean_nearest_neighbour_distances_Å": {"Ba–O": 2.79, "Sr–O": 2.63}}, "ground_state": {"method": "r²SCAN", "program": "dft", "energy_above_hull_meV_per_atom": 13}, "notes_on_the_results": {"notes": ["The valence top has only 40% of its weight at Γ, unlike an end member's, so the gap counts as neither direct nor indirect. It may be narrower in a larger cell.", "The bowing has no value, since a band edge is unlike the end members'. Taken as they stand, the gaps would give 0.14 eV.", "Among measured and predicted phases the hull is of BaCu2O2 (I4_1/amd), SrCuO2 (Cmcm) and Cu, and lies 11 meV per atom below the end members in this structure, from which the mixing energy is taken.", "The structure is the supercell's average, in BaCu2O2's symmetry, and the atoms lie up to 0.23 Å from its sites. A learned potential took the relaxation's first steps, and DFT finished it."]}, "run_times": {"this_property": ["r²SCAN single point, 2 runs (10 atoms): 9 s (75 k-points, spin-polarised) and 14 s (245 k-points) on 4 vCPUs (Intel Xeon).", "r²SCAN relaxation (10 atoms, 75 k-points, 4 steps): 8 s on 4 vCPUs (Intel Xeon Platinum 8375C).", "r²SCAN single point with band energies, 2 runs (10 atoms, 75 k-points): 5 s (bands at 3 k-points) and 8 s (bands at 59 k-points) on 4 vCPUs.", "The learned potential PET-MAD, first guess at the structure, which DFT may not use (10 atoms): 11 s on 4 vCPUs (AMD EPYC).", "r²SCAN single point, 4 runs (10 atoms): from 7 s (75 k-points, spin-polarised) to 15 s (96 k-points) on 4 vCPUs (AMD EPYC), summing to 42 s.", "r²SCAN relaxation (10 atoms, 75 k-points, 4 steps): 6 s on 4 vCPUs (AMD EPYC).", "r²SCAN relaxation (120 atoms, 2×2×2 k-mesh, 4 steps): 2.0 min on 16 vCPUs (AMD EPYC).", "r²SCAN single point with band energies, 4 runs (10 atoms): from 5 s (75 k-points, bands at 3 k-points) to 9 s (75 k-points, bands at 61 k-points) on 4 vCPUs (AMD EPYC), summing to 25 s.", "r²SCAN single point with band energies (120 atoms, 1 k-point, bands at 1 k-point): 28 s on 16 vCPUs (AMD EPYC).", "The learned potential PET-MAD, relaxations of the shaken end members, with the choice of their supercell (120 atoms): 61 s on 4 vCPUs (AMD EPYC).", "HSE06 single point with band energies, 4 runs (10 atoms, bands at 1 k-point): from 12 s (12 k-points) to 15 s (75 k-points) on 16 vCPUs (AMD EPYC), summing to 54 s.", "icet and the learned potential PET-MAD, search for a special quasirandom structure, and its relaxation to start DFT from (120 atoms): 1.8 min on 4 vCPUs (AMD EPYC).", "r²SCAN+SOC single point with band energies, 2 runs (10 atoms, 12 k-points, bands at 1 k-point): 12 s each on 4 vCPUs (AMD EPYC).", "HSE06 single point with unfolded bands (120 atoms, 1 k-point, bands at 1 k-point): 19 min on 32 vCPUs (AMD EPYC).", "Together these used 11 vCPU-hours.", "Its runs, timed or not, include those on its pure end members."]}}